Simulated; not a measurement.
{"property": "capture of carriers at a defect's level", "host": "α-Al₂O₃", "formula": "Al2O3", "space_group": "R-3c", "defect": "C on a site of O next to Mg on a site of Al", "symbol": "C_O–Mg_Al", "level": "(+3/+2)", "series": ["Capture at the levels of C_O–Mg_Al in α-Al₂O₃", "Capture at the (+3/+2) level of C_O in α-Al₂O₃, alone and with a neighbouring defect", "Capture at the (+3/+2) level of Mg_Al in α-Al₂O₃, alone and with a neighbouring defect"], "method": "Every value is calculated by DFT, and not measured, in our plane-wave PAW DFT code. Each is under its method's name: the screened hybrid HSE06; DD-r²SCAN, which is r²SCAN with a share of 1/ε∞ = 0.322 of unscreened exact exchange; the middle-range hybrid HISS; or plain r²SCAN, whose gap is too narrow. The cell has 190 sites, on r²SCAN's lattice, with one mean-value k-point and smooth cutoffs centred on 510 eV (HSE06 and HISS) and 540 eV (DD-r²SCAN and r²SCAN). Each charge's start came from a search of many sites, shapes and spins in r²SCAN and HSE06, on an earlier build. HSE06 relaxed those starts. To find two states that a downhill path joins, one charge's structure is then given the other charge and relaxed. Each method relaxed both states at those spins, and followed each along the line through the minima, with closed shells kept unpolarised. Lower electronic states were searched for at both minima's structures, and not at the other points. The points take a looser SCF tolerance than the default, which moved a test's energy by under 0.2 meV. Where the carrier leaves its orbital on the defect, the difference of the two curves is extended as a straight line. Levels have Kumagai and Oba's correction (Phys. Rev. B 89, 195205), and count from that method's own band edges. The ions beyond the cell are added, as a second vibration that a point charge displaces, to the relaxation energies, Huang–Rhys factors, light, barriers and cross-sections. Cross-sections follow Alkauskas, Yan and Van de Walle (Phys. Rev. B 90, 075202), on each method's anharmonic curves. All take HSE06's electron–phonon coupling with the bands within 26 meV of the edge, uncorrected for the cell's charge, and a point charge's Sommerfeld factor at HSE06's harmonic mean mass. That analysis is by our own code. There is no spin–orbit coupling, dispersion term, vibrational entropy or narrowing of the gap by vibrations.", "lab_check": {"result": "This kind missed most of the marks that were set before it was compared with measurements. Only its levels passed. The figures are HSE06's, mostly for Si, Ge and GaN, and no gate oxide or silicon nitride was checked.", "levels": "Passed in HSE06 and DD-r²SCAN, and missed in the other two. 55 of 57 were found, and missed by 0.13 eV on average (10% of the gap), and by up to 0.67. DD-r²SCAN's missed by 0.13, HISS's by 0.18 and r²SCAN's by 0.28. Differences within a host missed by 0.14 eV, which is 90% of their mean size, though those over 0.2 eV had the right sign in 93% of pairs. The only three in oxides (Ga₂O₃ and ZnO) were all about 0.4 eV too shallow (34 to 71% of their depth). HSE06's gaps of GaN and AlN are 8% too narrow, and the other hybrids' 5 to 16% too wide. Oxides' gaps may be further off.", "relaxation_energies": "Missed. 20 were too large by 0.17 eV on average (53% of the measured mean), as an offset and not a factor, and the other hybrids' were larger still. In GaN about 0.07 eV of that comes from how the measured ones are defined. Changes within a host were good to 28%, and those over 0.1 eV had the right sign in 96% of pairs. Ten phonon energies were 37% too low, largely as they leave out the ions beyond the cell.", "light": "Missed. All 16 energies were too low, by 0.45 eV on average (17%; DD-r²SCAN's missed by 12% and HISS's by 11%) and by up to 1.3 in ZnO, though changes over 0.2 eV within a host all had the right sign. Ten widths in GaN were within 11% on average, but their order was unreliable.", "cross_sections": "Missed badly. 30 of 44 got a value. The 16 that release under three times their relaxation energy were off by a median factor of 10, and by up to 10⁵. The other 14 were off by a median factor of about 6,000, and by up to 10¹⁰ or more, nearly all too low, as were all 7 at attractive centres.", "barriers": "Missed. The cross-sections' own had a value for only 11, which missed by 0.02 eV on average, or as much as their size. Of the 16 classical barriers on the curves, 8 were under 0.1 eV, and the rest were 0.12 to 2.3 eV. So a high barrier or a small cross-section here doesn't show that the real capture is slow."}, "known_error": "A random sample, of 69 levels of 25 defects, was repeated in HSE06 in a cell about twice as large, at one k-point. In gaps over 2 eV the levels moved by 0.3% of the gap on average, the relaxation energies by 1.5% of their mean and the barriers by 5% of theirs. In narrower gaps those were 1.3%, 7% and 27%, the last mostly in a few cases. Cross-sections typically moved under twofold, but at worst by over 10⁵ (in Ge). By the later, fuller set of those repeats, about one in nine distances between the minima, and one in seven Huang–Rhys factors, moved by 10% or more. Searching 26 crossings in all coordinates changed their barriers by about 20% of their mean, and lowered 5 by over 0.1 eV. In a small cell, VASP's HSE06 repeated 172 sums of the two relaxation energies to 0.3% of their mean in the wider gaps, and to 0.5% in the narrower. In one more it ended in another electronic state, and was 55% higher. A barrier that rests on an extended curve is rough. Searching 61 defects again, with three times the random moves, found a lower state at 7 of their 183 stable charges (4%).", "definitions": "Q is the mass-weighted distance along the straight line from the higher charge's minimum (x = 0) to the lower's (x = 1). A charge's relaxation energy is its energy at the other's structure above its own minimum. Its phonon energy is from the cell's curvature along Q about that minimum, and its Huang–Rhys factor counts the phonons in its relaxation. A barrier on the curves is the least classical energy at which the two states meet, with the carrier at its band's edge. Tunnelling or a crossing off the line can make a real activation energy far lower, and a repulsive centre's field adds to it. Marcus's is (released − λ)²/4λ, for the mean relaxation energy λ, where the two are within twofold. A capture is inverted if it releases more than the final charge's relaxation energy. Light's energies are vertical ones, between the level and that band's edge. They're given where they lie in the gap and both charges keep the carrier on the defect, and don't show that it glows. A width is at half height, for a Gaussian. It takes one vibration along the line for all those in the cell, and so is narrower than they would give wherever soft and stiff ones both take part. A cross-section is for direct capture by many phonons alone, into one final structure, and is the coefficient over √(3kT/m), with the density-of-states mass. It leaves out capture through excited or hydrogen-like states, other vibrations, Auger capture and light, so a real one can be far larger. The carrier is taken to be in its band, though many oxides trap holes by themselves. A host's atom between the sites, with an empty site beside it, has sometimes just swung aside by about 1 Å, with its bonds whole. A small v is a vacancy.", "notes_with_values_in_HSE06_unless_they_name_another_method": ["Some of these results are doubtful; see the notes after them."], "band_gap_eV": {"HSE06": 8.11, "DD-r²SCAN": 10.15, "HISS": 9.45, "r²SCAN": 7.15}, "level_above_valence_band_eV": {"HSE06": 2.03, "DD-r²SCAN": 2.92, "HISS": 2.56, "r²SCAN": 1.13}, "distance_between_the_minima_u½Å": {"HSE06": 1.61, "DD-r²SCAN": 1.65, "HISS": 1.65, "r²SCAN": 1.54}, "longest_move_of_an_atom_Å": {"HSE06": 0.19, "DD-r²SCAN": 0.19, "HISS": 0.19, "r²SCAN": 0.18}, "part_of_each_relaxation_energy_from_ions_beyond_the_cell_eV": 0.39, "states": [{"charge": 3, "net_spin_μB": 0, "structure_in_HSE06": "One C lies between the sites, with 2 O at 1.31 Å and 1 Mg at 2.23 Å. One Mg lies on a 6-fold site of Al, with 5 O at 1.85 to 2.24 Å and 1 C at 2.23 Å. A 4-fold site of O is empty, 1.42 Å from the C and 1.99 Å from the Mg. Those two atoms are 2.23 Å apart. Of the host's other atoms, these have drawn apart: Al–O from 1.97 to 2.68 Å.", "relaxation_energy_eV": {"HSE06": 1.65, "DD-r²SCAN": 1.8, "HISS": 1.81, "r²SCAN": 1.48}, "phonon_energy_meV": {"HSE06": 66, "DD-r²SCAN": 68, "HISS": 68, "r²SCAN": 65}, "Huang_Rhys_factor": {"HSE06": 23.0, "DD-r²SCAN": 24.0, "HISS": 25.0, "r²SCAN": 20.0}}, {"charge": 2, "net_spin_μB": 1, "structure_in_HSE06": "One C lies between the sites, with 2 O at 1.41 to 1.42 Å, 2 Al at 2.16 to 2.26 Å and 1 Mg at 2.19 Å. One Mg lies on a 6-fold site of Al, with 5 O at 1.86 to 2.16 Å and 1 C at 2.19 Å. A 4-fold site of O is empty, 1.27 Å from the C and 1.97 Å from the Mg. Those two atoms are 2.19 Å apart. Of the host's other atoms, these have drawn apart: Al–O from 1.97 to 2.62 Å.", "relaxation_energy_eV": {"HSE06": 1.76, "DD-r²SCAN": 1.89, "HISS": 1.89, "r²SCAN": 1.67}, "phonon_energy_meV": {"HSE06": 66, "DD-r²SCAN": 68, "HISS": 68, "r²SCAN": 66}, "Huang_Rhys_factor": {"HSE06": 24.0, "DD-r²SCAN": 26.0, "HISS": 26.0, "r²SCAN": 23.0}}], "electron_capture": {"reaction": "C_O–Mg_Al(+3) + e⁻ → C_O–Mg_Al(+2)", "centre": "attractive", "energy_released_eV": {"HSE06": 6.09, "DD-r²SCAN": 7.23, "HISS": 6.89, "r²SCAN": 6.02}, "barrier_rests_on_an_extended_curve_in": "HSE06 and r²SCAN", "barrier_on_the_curves_eV": {"HSE06": "over 2.5", "DD-r²SCAN": "over 2.5", "HISS": "over 2.5", "r²SCAN": "over 2.5"}, "Marcus's_barrier_eV": {"HSE06": "over 2.5", "DD-r²SCAN": "over 2.5", "HISS": "over 2.5", "r²SCAN": "over 2.5"}, "emitted_light_eV": {"HSE06": 4.33, "DD-r²SCAN": 5.34, "HISS": 5.0, "r²SCAN": 4.35}, "its_width_at_0_K_eV": {"HSE06": 0.86, "DD-r²SCAN": 0.9, "HISS": 0.9, "r²SCAN": 0.85}, "absorbed_light_that_frees_the_carrier_eV": {"HSE06": 7.73, "DD-r²SCAN": 9.03, "HISS": 8.7}, "doubts_on_the_cross_section": "In HSE06 the capture releases over three times its relaxation energy, where one vibration gives far too little, and other routes usually take over. An attractive centre often captures much faster through its hydrogen-like states.", "direct_multiphonon_cross_section_at_300_K_cm²": {"HSE06": "under 1e-24", "DD-r²SCAN": "under 1e-24", "HISS": "under 1e-24", "r²SCAN": "under 1e-24"}, "in_HSE06": {"coupling_eV_per_u½Å": 0.01, "coupling_taken_at": "C_O–Mg_Al(+2)", "Sommerfeld_factor_at_300_K": 30.0}}, "hole_capture": {"reaction": "C_O–Mg_Al(+2) + h⁺ → C_O–Mg_Al(+3)", "centre": "repulsive", "energy_released_eV": {"HSE06": 2.03, "DD-r²SCAN": 2.92, "HISS": 2.56, "r²SCAN": 1.13}, "barrier_on_the_curves_eV": {"HSE06": 0.03, "HISS": 0.09, "r²SCAN": 0.02}, "Marcus's_barrier_eV": {"HSE06": 0.02, "DD-r²SCAN": 0.16, "HISS": 0.07, "r²SCAN": 0.03}, "emitted_light_eV": {"HSE06": 0.38, "DD-r²SCAN": 1.12, "HISS": 0.75}, "its_width_at_0_K_eV": {"DD-r²SCAN": 0.84}, "absorbed_light_that_frees_the_carrier_eV": {"HSE06": 3.79, "DD-r²SCAN": 4.81, "HISS": 4.45, "r²SCAN": 2.8}, "doubts_on_the_cross_section": "A point charge overstates the repulsion of so heavy or weakly screened a carrier.", "direct_multiphonon_cross_section_at_300_K_cm²": {"HSE06": 8.5e-21, "DD-r²SCAN": 3.5e-22, "HISS": 2.7e-21, "r²SCAN": 6.7e-21}, "its_range_among_the_hybrids_in_decades": 1.4, "in_HSE06": {"coupling_eV_per_u½Å": 0.02, "coupling_taken_at": "C_O–Mg_Al(+3)", "Sommerfeld_factor_at_300_K": 5.9e-06, "coefficient_at_300_K_cm³_per_s": 6.8e-14, "cross_section_cm²": {"150 K": 2.2e-22, "450 K": 4.8e-20}, "its_activation_energy_near_300_K_eV": 0.12}}, "agreement_between_methods": {"the_level_lies": {"in the gap's lower half": "HSE06, DD-r²SCAN, HISS and r²SCAN"}, "the_lower_barrier_on_the_curves_is": {"the hole's": "HSE06, DD-r²SCAN, HISS and r²SCAN"}, "the_electron's_capture_is": {"inverted": "HSE06, DD-r²SCAN, HISS and r²SCAN"}, "the_hole's_capture_is": {"inverted": "HSE06, DD-r²SCAN and HISS", "not inverted": "r²SCAN"}, "range_of_λ_among_the_hybrids_as_percent_of_its_mean": 8}, "atoms_in_HSE06": {"orbital_that_takes_the_carrier": "By Löwdin's projections at x = 0.5 and one k-point, which can make like atoms differ, it has 57% on C1 (mostly p), 10% on O2 (mostly p) and 10% on O1 (mostly p), and 0% on the half of the atoms that is furthest from the defect.", "bonds_and_near_distances_that_change_most_Å_from_+3_to_+2": ["Al1–C1 2.393 → 2.158", "Al5–O2 2.261 → 2.130", "O1–Mg1 2.243 → 2.121", "O1–C1 1.306 → 1.415", "Al2–O2 2.021 → 1.913", "O2–C1 1.309 → 1.415"], "columns": "atom | place at x = 0, in Å from the defect's middle | move to x = 1, in Å | moments at x = 0 and 1, in μB | Bader charges likewise", "nearest_atoms": ["C1 | -0.76 0.49 -0.55 | -0.05 -0.04 0.17 | 0.00 0.51 | 1.02 0.27", "Mg1 | 1.31 -0.21 -0.08 | -0.04 -0.01 -0.04 | 0.00 0.04 | 1.74 1.74", "O1 | 0.05 1.17 -1.32 | 0.02 -0.06 0.05 | 0.00 0.09 | -1.45 -1.45", "O2 | -1.77 0.05 -1.25 | -0.08 -0.07 0.04 | 0.00 0.10 | -1.46 -1.47", "O3 | 2.11 -1.69 0.68 | 0.00 0.01 -0.01 | 0.00 0.00 | -1.71 -1.72", "O4 | 1.84 1.46 0.68 | 0.00 -0.01 0.00 | 0.00 0.00 | -1.71 -1.71", "O5 | 2.53 -0.18 -1.61 | 0.03 -0.01 0.00 | 0.00 0.00 | -1.71 -1.72", "Al1 | -1.33 1.38 1.59 | 0.01 -0.02 -0.09 | 0.00 0.04 | 2.57 2.56", "Al2 | -1.23 -1.82 -0.71 | 0.03 0.07 -0.03 | 0.00 0.05 | 2.57 2.57", "Al3 | -1.34 -1.65 2.10 | -0.01 0.01 -0.03 | 0.00 0.00 | 2.57 2.57", "O6 | 0.33 -1.46 -1.56 | 0.04 -0.04 -0.05 | 0.00 0.03 | -1.69 -1.71", "Al4 | -1.37 1.37 -2.65 | 0.03 -0.05 0.10 | 0.00 0.01 | 2.58 2.58", "O7 | -2.60 -1.49 0.61 | -0.03 -0.03 0.03 | 0.00 0.00 | -1.72 -1.72", "Al5 | -3.71 -0.15 -0.12 | 0.03 0.00 -0.02 | 0.00 0.01 | 2.59 2.59"]}, "curves_in_HSE06": {"columns": "x | Q in u½Å | the cell's energy in eV above its own minimum, of C_O–Mg_Al(+3) | of C_O–Mg_Al(+2). Brackets mark a point that the curve leaves out, as one charge's electrons are changing their state there or before it, and a dash one that wasn't obtained.", "points": ["-1.34 | -2.15 | 2.607 | (7.554)", "-0.99 | -1.60 | 1.407 | 5.472", "-0.66 | -1.06 | 0.607 | 3.777", "-0.33 | -0.53 | 0.146 | 2.407", "0.00 | 0.00 | 0.000 | 1.363", "0.25 | 0.40 | 0.082 | 0.766", "0.50 | 0.80 | 0.324 | 0.340", "0.75 | 1.20 | 0.717 | 0.085", "1.00 | 1.61 | 1.251 | 0.000", "1.32 | 2.12 | 2.124 | 0.140", "1.66 | 2.67 | 3.244 | 0.602", "2.01 | 3.23 | (4.498) | 1.403", "2.37 | 3.81 | (5.861) | 2.603"]}, "host_crystal": {"primitive_cell_Å": ["-4.7596 0.0000 0.0000", "2.3798 -4.1219 0.0000", "-2.3798 1.3740 4.3321"], "supercell_matrix": [[-2, -3, -1], [0, 2, -1], [3, 0, -1]], "nearest_image_Å": 12.7, "means_over_directions_in_r²SCAN": {"optical_permittivity": 3.1, "static_permittivity": 10.1, "mean_longitudinal_optical_phonon_meV": 108}, "masses_of_one_band_and_valley_in_HSE06": {"electron": {"density_of_states": 0.38, "harmonic_mean": 0.38}, "hole": {"density_of_states": 2.1, "harmonic_mean": 0.9}}}, "notes_on_the_results": {"notes_with_values_in_HSE06_unless_they_name_another_method": ["In C_O–Mg_Al(+3), C has left its site.", "The search for starts, in HSE06 or r²SCAN, met a state well under its own lowest C_O–Mg_Al(+3), at this charge or another, in which the host had rearranged further or another defect had formed. That state wasn't taken as a start.", "In C_O–Mg_Al(+2), C has left its site.", "The search for starts, in HSE06 or r²SCAN, met a state a little under its own lowest C_O–Mg_Al(+2), at this charge or another, in which the host had rearranged further or another defect had formed. That state wasn't taken as a start."]}, "run_times": ["HSE06 relaxation and search for lower electronic states in our DFT code, 3 runs (190 atoms): 22 to 31 s each on one H100.", "HSE06 in our DFT code: both charges' relaxations, the points of both curves, and the searches for lower electronic states (190 atoms): 163 s on one H100.", "HSE06 relaxation of the perfect supercell, and band edges in the primitive cell, in our DFT code (190 atoms): 22 s on one H200.", "HSE06 electron–phonon couplings with the band edges in our DFT code (190 atoms): 112 s on one H100.", "DD-r²SCAN in our DFT code: both charges' relaxations, the points of both curves, and the searches for lower electronic states (190 atoms): 181 s on one H100.", "DD-r²SCAN relaxation of the perfect supercell, and band edges in the primitive cell, in our DFT code (190 atoms): 14 s on one H200.", "HISS in our DFT code: both charges' relaxations, the points of both curves, and the searches for lower electronic states (190 atoms): 224 s on one H100.", "HISS relaxation of the perfect supercell, and band edges in the primitive cell, in our DFT code (190 atoms): 28 s on one H200.", "r²SCAN in our DFT code: both charges' relaxations, the points of both curves, and the searches for lower electronic states (190 atoms): 741 s on 32 vCPUs (AMD EPYC 9755).", "r²SCAN relaxation of the perfect supercell, and band edges in the primitive cell, in our DFT code (190 atoms): 12 s on 32 vCPUs (AMD EPYC)."]}